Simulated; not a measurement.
{"formula": "Ta3Cr3N", "space_group": "Fd-3m", "property": "magnetic moments under pressure", "method": {"name": "r²SCAN, from cells of slightly less and more volume with the shape and atoms relaxed, at 0 K", "program": "dft", "known_error": "In our tests of r²SCAN on three strongly magnetic metals, the net moment's fall with pressure was within 12% of the measured one in two of them, but three times too small in YFe₂, and in 29 crystals whose d ln m/d ln V was 1 or more, another meta-GGA found no magnetic order in half, and typically differed by a factor of two in the rest."}, "notes": ["The values leave out spin–orbit coupling.", "The remaining notes are on the crystal's structure and ground state.", "r²SCAN can give a metal moments that are too large, or that the real one lacks, and can choose the wrong order.", "r²SCAN puts the magnetic metals Cr, Fe and Co too low in energy beside many of their compounds, so this crystal's energy above the hull may be too high."], "values": {"log_moment_slope_with_log_volume": 9.39, "hydrostatic_bulk_modulus_GPa": 255}, "structure": {"origin_choice": 2, "cell": {"a": 11.407}, "sites": [["Ta", "48f", 0.4321, 0.125, 0.125], ["Cr", "16c", 0, 0, 0], ["Cr", "32e", 0.2042, 0.2042, 0.2042], ["N", "16d", 0.5, 0.5, 0.5]], "relaxed_in": "r²SCAN", "starting_structure": "a calculated one from the Materials Project"}, "ground_state": {"method": "r²SCAN", "program": "dft", "energy_above_hull_meV_per_atom": 40, "magnetic_order": "ferrimagnetic"}, "notes_on_the_results": {"notes": ["With 2% less and more volume (steps of 0.02 in ln V), and the shape and atoms relaxed, in the same magnetic order, the pressure changes by +5.40 and −4.81 GPa, which is a bulk modulus of 255 GPa.", "The integral of the spin density's size, which is 0.39 μB per atom, changes by −17.32% when squeezed and by +20.24% when stretched, so d ln m/d ln V is 9.39. The net moment changes by +0.018 and −0.010 μB per formula unit."]}, "run_times": {"this_property": ["r²SCAN relaxation in a fixed cell, 3 runs (28 atoms, 6×6×6 k-mesh, spin-polarised): from 31 s (2 steps) to 62 s (4 steps) on 16 vCPUs (AMD EPYC), summing to 2.2 min."]}}